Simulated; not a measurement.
{"formula": "Zr2NiGa2", "space_group": "C2/m", "property": "magnetic ground state among collinear orders", "method": {"name": "r²SCAN", "program": "dft", "known_error": "On metals with no moment on V to Ni or in an f shell in our tests, it told rightly whether a magnet has a net moment or is an antiferromagnet in 4 of 7, gave moments to 7 of 18 that have no magnetic order, and made weak magnets' moments several times too large. Its competing phases and elements may have used any of our builds. Put on one zero, their energies agreed within 0.13 meV per atom in nine of ten, but about one magnetic run in fifty ended in another state."}, "notes": ["The moments are spins alone, and a site's is that within a sphere whose radius is about 0.4 of its atom's shortest bond.", "A label such as Zr1 counts that element's sites, in the structure's order.", "Moments that are too large can reverse the polarisation's sign, as they do in iron.", "In our tests r²SCAN made most magnetic metals' net moments too large, a few by over half. A weak moment can be several times too large, and even a large one may not be real."], "caution": "Some of these results are doubtful; see the notes after them.", "values": {"magnetic_order": "ferromagnetic", "kind_of_order_is_decided_in_this_method": false, "net_moment_μB_per_formula_unit": 0.5, "magnetisation_T": 0.067, "site_moments_μB": {"Zr1": 0.05, "Zr2": 0.15, "Ni": 0.11}, "spin_polarisation_at_fermi_level_percent": -26, "list_of_orders": [{"order": "parallel spins", "energy_meV_per_magnetic_atom": 0}, {"order": "no moments", "energy_meV_per_magnetic_atom": 3.0}]}, "structure": {"cell": {"a": 9.947, "b": 4.004, "c": 9.685, "beta": 116.93}, "sites": [["Zr", "4i", 0.0011, 0, 0.3253], ["Zr", "4i", 0.1854, 0, 0.1091], ["Ni", "4i", 0.2807, 0, 0.6591], ["Ga", "4i", 0.3512, 0, 0.4405], ["Ga", "4i", 0.4744, 0, 0.1169]], "relaxed_in": "r²SCAN", "starting_structure": "a calculated one from the Alexandria database"}, "ground_state": {"method": "r²SCAN", "program": "dft", "energy_above_hull_meV_per_atom": 51}, "notes_on_the_results": {"notes": ["By their coarse meshes of k-points, the list's energies can be several meV off.", "The polarisation is averaged over about 0.1 eV, and is negative since it favours the minority spin.", "The magnetic order is undecided, since the lowest states are too close to rank with confidence. One of them has no moments, and the values are for another. DFT often gives a metal weak moments that the real one lacks, so this one's may not be real.", "No state is clearly lower than this one, of those found from seven collinear starts. The list's distances and energies, per magnetic atom, are from rougher runs with fewer k-points, on the structure relaxed from parallel spins. With the two compared states relaxed and with the full k-points, the best other state lies 1.0 meV per magnetic atom higher. One rougher run, whose opposed spins are slight within the atomic spheres, ended 0.5 meV per magnetic atom above parallel spins, and isn't counted among the other states. The atoms that count as magnetic here are half of the Zr and all of the Ni."]}}